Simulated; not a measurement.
{"formula": "Sr5CaAl2O8F2", "space_group": "Fmm2", "property": "point defect", "of": {"defect": "La on Ca's site"}, "method": {"name": "r²SCAN supercell at one k-point, searched from several starting structures in PBEsol, corrected for its size, and set against HSE06's band edges", "program": "VASP 6.6.1, with our DFT code for the band edges and the permittivity, and pydefect 0.10.1 for the correction"}, "notes": ["Charges from +1 to −1 were calculated, in a supercell of 72 atoms whose images lie 9.5 Å apart. There, at one mean-value k-point, away from Γ, VASP relaxed eleven defect structures with PBEsol, and then, with r²SCAN, the best at each charge that the defect held. A relaxation stops, often at its first step in the second functional, once it is predicted to gain under 4 meV more in the first or 8 meV in the second, and that gain is counted. One that runs out of steps may have up to 50 meV left. The size correction (after Kumagai and Oba) uses a static permittivity of 16.1 to 17.1 by axis.", "Where La has a partly filled d or f shell, its levels are less sure, since r²SCAN misplaces such a shell.", "The remaining notes are on the crystal's structure and ground state.", "The gap in r²SCAN is typically 20 to 30% too narrow, by our tests."], "caution": "Some of these results are doubtful; see the notes after them.", "values": {"host_band_gap_eV": 5.99, "stable_charges": [1, 0], "further_charges_may_be_stable": true, "transition_levels": [{"charges": "+1/0", "above_valence_band_eV": null, "below_conduction_band_eV": null}], "formation_energy_with_fermi_level_at_valence_band_top_eV": {"+1": -3.39, "0": null}, "formation_energy_with_fermi_level_in_mid_gap_eV": -0.39, "growth_for_these_energies": {"favours_the_defect": "most", "chemical_potentials_from_elements_at_0_K_eV": {"La": -1.14, "Ca": -0.91}, "in_equilibrium_with": ["the phases into which the crystal would decompose, in its place", "solid CaO from the Materials Project", "solid SrF₂ from the Materials Project", "solid Sr₂Al₃O₆F (structure by analogy)", "solid Sr₃AlO₄F from the Materials Project", "solid LaAlO₃ from the Materials Project", "solid Sr₆Al₇O₁₆ (structure by analogy)"]}, "unpaired_electrons": {"+1": 0, "0": 1}}, "structure": {"cell": {"a": 9.514, "b": 11.077, "c": 9.41}, "sites": [["Sr", "4a", 0, 0, 0], ["Sr", "8b", 0.25, 0.25, 0.0903], ["Sr", "8d", 0.1678, 0, 0.3359], ["Ca", "4a", 0, 0, 0.6623], ["Al", "8c", 0, 0.2497, 0.3366], ["O", "8c", 0, 0.1471, 0.4831], ["O", "8c", 0, 0.1466, 0.1934], ["O", "16e", 0.1418, 0.1473, 0.8327], ["F", "8d", 0.2441, 0, 0.5872]], "relaxed_in": "r²SCAN", "starting_structure": "a calculated one from the Materials Project"}, "ground_state": {"method": "r²SCAN", "program": "our DFT code", "energy_above_hull_meV_per_atom": 9, "magnetic_order": "none"}, "notes_on_the_results": {"notes": ["Aligned by the mean electrostatic potential, HSE06's valence-band top lies 0.77 eV below r²SCAN's, and its conduction-band bottom 0.08 eV above r²SCAN's, whose gap is 5.14 eV with the supercell's settings. Unless it is said below, a deep level stays put while those edges move, so its depth changes by that edge's shift.", "It isn't known whether the defect can turn negative.", "At a charge of +1, it has 6 O at 2.37 to 2.59 Å and 2 F at 2.49 Å, where Ca had 6 O at 2.35 to 2.66 Å and 2 F at 2.43 Å. At a charge of 0 the defect has the localised electron. 95% of its orbital is on one La. The La's 6 bonds to O, of 2.37 to 2.59 Å, lengthen by between 0.09 and 0.14 Å, and its 2 bonds to F, of 2.49 Å, lengthen by 0.04 Å.", "These energies put the crystal 9 meV per atom above its competing phases of other formulas, which is within the functional's error, so it is taken as level with them, which narrows the chemical potentials' range or fixes them.", "The following capture's numbers are only for information, and aren't settled, since the energy of one of its two charges isn't. At a charge of 0 the defect can capture a hole from the valence-band top, which frees 4.28 eV. The atoms then move, by 2.1 amu^½ Å in mass-weighted distance, and give 1.08 eV to phonons, so the emission peaks at 3.21 eV. Of that relaxation, 0.48 eV is the correction for the cell's size, mostly for the ions' polarisation beyond it. The motion and its forces are only those within the cell. By the forces that set off that motion, the phonons' mean energy is 60 meV, and so the Huang–Rhys factor is 18. That makes the band 0.60 eV wide at half its height in the cold, and 0.66 eV at 300 K. The two states' parabolas cross 2.4 eV up, which is the classical barrier to capture without light. Any error in HSE06's gap passes into these energies.", "At a charge of 0 the electron settles on La, whose empty 4f levels r²SCAN puts too low, so that charge's energy and levels aren't settled.", "These numbers aren't settled, and are only for information. With the Fermi level at the valence-band top, the formation energy came out at 0.90 eV at a charge of 0. A localised carrier's energy is from an orbital of the distorted cell without it, and moves with its band edge from r²SCAN to HSE06. Counted from the valence-band top, the runs put the level (+1/0) at 4.29 eV.", "With the Fermi level at the valence-band top, the formation energy is 8.20 eV at a charge of −1. By these runs that charge is never stable, and in a larger cell the defect may not keep it.", "F₂ and O₂ are taken as no richer than at 1000 K and 1 bar, and all else is at 0 K. With the Fermi level less than 3.39 eV above the valence-band top its energy is below zero, so it would form until it had pushed the Fermi level back.", "Only the nearest neighbours are listed, so longer bonds may be left out. HSE06 often makes so wide a gap too narrow, by a few tenths of an eV or, in the widest, by over 2 eV, so levels may lie further from one edge or both than is given, and one just inside the true gap may be missed. The edges' error also passes into the formation energies of charged states, and of those with a shallow or localised carrier."], "on_the_method": {"known_error": "Twenty donors' levels were 0.15 eV from measured ones on average, but the seven deeper than 0.1 eV were 0.4 off and the worst 1.4; formation energies were 0.5 eV off for Schottky and Frenkel pairs, nearly all in halides, and a like calculation of neutral oxygen vacancies was 0.8 eV off."}}, "run_times": {"this_property": ["Our DFT code, r²SCAN single point (18 atoms, 36 k-points): 14 s on 4 vCPUs (Intel Xeon).", "Our DFT code, HSE06 single point with band energies (18 atoms, 3×3×3 k-mesh, bands at 2 k-points): 69 s on 16 vCPUs (Intel Xeon).", "Our DFT code, r²SCAN single point with band energies (18 atoms, 75 k-points, bands at 4 k-points): 16 s on 4 vCPUs (Intel Xeon).", "Our DFT code, r²SCAN DFPT Γ-point phonons, permittivity and Born charges with their ground state (18 atoms, 36 k-points, further k-points of its own for the field's response): 35 s on 16 vCPUs (AMD EPYC).", "pydefect, finite-size charge corrections, 16 runs: 2 to 7 s each on 4 vCPUs (AMD EPYC), summing to 48 s.", "Its runs, timed or not, include those on the perfect crystal, and any on an element, but not those behind its hull of competing phases."]}}